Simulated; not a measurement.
{"series": "Core levels after adsorption of NH2 on the bare (100) faces of cubic nitrides and carbides", "what_changes": "the compound", "about": "These values are gathered from the members' own records, and the series may have further members that aren't given here. A pair of members is compared in the methods that have both. The methods disagree on it if two put it in opposite orders, each by more than any stated margin, and it's otherwise too close to tell if one is within that margin. Signs are counted likewise. A percentage is null where the mean size is within the margin. Agreement between methods doesn't show that they're right.", "quantities": [{"quantity": "N 1s binding energy from the Fermi level, in eV", "methods_and_checks": ["Plane-wave PAW DFT in VASP 6.6.1, as the difference of total energies with and without a core hole, corrected on a surface for the hole's periodic images. Each functional takes the same structure, which r²SCAN+rVV10 in our DFT code relaxed, mostly from a learned potential's proposal. Each element's binding energies are tied to one measured line, so the functionals' agreement on their size shows little, and it's their changes between members that test them. The runs have a frozen core, and on our test molecules r²SCAN's 2p shifts of Al, Si, P and S were on average 6 to 7% larger than all-electron PySCF's, by up to 0.6 eV, and some metals' were off by as large a share or more. A small shift whose initial- and final-state parts nearly cancel can be off by a larger one. A member with unlike atoms of an element gives the sort that its note names. Unless the quantity names an element, that atom can be of another element from one member to the next, as the one that binds comes first. Outside metals each face has its own zero, its vacuum level, so a change of binding energy between faces includes that of their potentials, and spectra wouldn't show it as it stands. Members can differ in their site and coverage, and their own records have the known errors."], "members": [{"member": "bare TiN(100)", "note": "1s of N in NH2, bonded to 2 H, and to Ti of the surface; its own record has a doubt; its sort is unchecked against measurements. With a hole in every cell the work function is under 2 eV, so the species probably draws too many electrons.", "r²SCAN": 397.68, "RPBE": 397.62, "PBEsol": 397.65}, {"member": "bare cubic TaN(100), distorted", "note": "1s of N in NH2, bonded to 2 H, and to 2 Ta of the surface; its own record has a doubt; its sort is unchecked against measurements. Here the slab is probably too thin or too distorted, so Ta's lines may be off by 0.8 eV, which can be most of a shift, and others are less sure.", "r²SCAN": 398.6, "RPBE": 398.59, "PBEsol": 398.63}], "agreement": {"margin": 0.1, "all methods": {"on_each_member's_sign": {"agree": 2, "disagree": 0}, "on_each_pair's_order": {"agree": 1, "disagree": 0}}, "RPBE against r²SCAN": {"on_each_member's_sign": {"agree": 2, "disagree": 0}, "on_each_pair's_order": {"agree": 1, "disagree": 0}, "mean_difference": -0.035, "mean_absolute_difference_as_percent_of_the_mean_size": 0.0, "mean_absolute_difference_in_changes_between_members_as_percent_of_their_mean_size": 5.4}, "PBEsol against r²SCAN": {"on_each_member's_sign": {"agree": 2, "disagree": 0}, "on_each_pair's_order": {"agree": 1, "disagree": 0}, "mean_difference": 0.0, "mean_absolute_difference_as_percent_of_the_mean_size": 0.0, "mean_absolute_difference_in_changes_between_members_as_percent_of_their_mean_size": 6.5}}}, {"quantity": "shift from the substrate's own line, of a surface atom that the species has changed, in eV", "methods_and_checks": ["Plane-wave PAW DFT in VASP 6.6.1, as the difference of total energies with and without a core hole, corrected on a surface for the hole's periodic images. Each functional takes the same structure, which r²SCAN+rVV10 in our DFT code relaxed, mostly from a learned potential's proposal. Each element's binding energies are tied to one measured line, so the functionals' agreement on their size shows little, and it's their changes between members that test them. The runs have a frozen core, and on our test molecules r²SCAN's 2p shifts of Al, Si, P and S were on average 6 to 7% larger than all-electron PySCF's, by up to 0.6 eV, and some metals' were off by as large a share or more. A small shift whose initial- and final-state parts nearly cancel can be off by a larger one. A member with unlike atoms of an element gives the sort that its note names. Unless the quantity names an element, that atom can be of another element from one member to the next, as the one that binds comes first. Outside metals each face has its own zero, its vacuum level, so a change of binding energy between faces includes that of their potentials, and spectra wouldn't show it as it stands. Members can differ in their site and coverage, and their own records have the known errors."], "members": [{"member": "bare TiN(100)", "note": "2p3/2 of surface Ti bonded to 5 N, and to N of the species; its sort is unchecked against measurements", "r²SCAN": 0.65, "RPBE": 0.55, "PBEsol": 0.53}, {"member": "bare cubic TaN(100), distorted", "note": "4f7/2 of surface Ta bonded to 5 N, and to N of the species; its own record has a doubt; its sort is unchecked against measurements. Here the slab is probably too thin or too distorted, so Ta's lines may be off by 0.8 eV, which can be most of a shift, and others are less sure.", "r²SCAN": -0.24, "RPBE": -0.28, "PBEsol": -0.29}], "agreement": {"margin": 0.1, "all methods": {"on_each_member's_sign": {"agree": 2, "disagree": 0}, "on_each_pair's_order": {"agree": 1, "disagree": 0}}, "RPBE against r²SCAN": {"on_each_member's_sign": {"agree": 2, "disagree": 0}, "on_each_pair's_order": {"agree": 1, "disagree": 0}, "mean_difference": -0.07, "mean_absolute_difference_as_percent_of_the_mean_size": 15.7, "mean_absolute_difference_in_changes_between_members_as_percent_of_their_mean_size": 6.7}, "PBEsol against r²SCAN": {"on_each_member's_sign": {"agree": 2, "disagree": 0}, "on_each_pair's_order": {"agree": 1, "disagree": 0}, "mean_difference": -0.085, "mean_absolute_difference_as_percent_of_the_mean_size": 19.1, "mean_absolute_difference_in_changes_between_members_as_percent_of_their_mean_size": 7.9}}}]}